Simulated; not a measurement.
{"formula": "Ba4SrPd2", "space_group": "Ima2", "property": "Bader charges", "method": {"name": "r²SCAN, with Bader's analysis of the density", "program": "our DFT code", "known_error": "In our tests on over 100 crystals, our DFT code's and VASP's mean charges of an element differed by 0.01 e in the median, and by about 0.3 e at most, in perchlorates, where our DFT code's match a calculation with all the electrons."}, "notes": ["Sites are numbered by element in the order of the structure's list, and are given only where an element's atoms differ by 0.05 e or more.", "A Bader charge is not an oxidation state: in a salt it's usually smaller, and in an alloy it also counts how the atoms share the space.", "Our own script averages the atoms' charges, and gives any maximum of the density on a bond between two like atoms of a non-metal or metalloid to those atoms.", "Electrons between the atoms, as in an electride, count as an atom's unless the density has a maximum there."], "structure": {"cell": {"a": 8.728, "b": 19.23, "c": 7.578}, "sites": [["Ba", "4b", 0.25, 0.0069, 0], ["Ba", "4b", 0.25, 0.1145, 0.4866], ["Ba", "8c", 0.0033, 0.692, 0.5241], ["Sr", "4b", 0.25, 0.5937, 0.9833], ["Pd", "4a", 0, 0, 0.2853], ["Pd", "4b", 0.25, 0.2426, 0.7647]], "relaxed_in": "r²SCAN", "starting_structure": "a calculated one from the Alexandria database"}, "values": {"mean_charges_e": {"Ba": 0.81, "Sr": 0.41, "Pd": -1.83}, "charges_of_unlike_sites_e": {"Ba1": 0.62, "Ba2": 1.01, "Ba3": 0.81, "Pd1": -1.99, "Pd2": -1.66}, "mean_basin_volumes_Å3": {"Ba": 42.9, "Sr": 53.2, "Pd": 46.6}}, "ground_state": {"method": "r²SCAN", "program": "our DFT code", "energy_above_hull_meV_per_atom": 74, "magnetic_order": "none"}, "run_times": {"this_property": ["Our DFT code, r²SCAN single point with Bader charges (14 atoms, 147 k-points): 35 s on 16 vCPUs (Intel Xeon)."]}}